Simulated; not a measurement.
{"formula": "PbEu2S3", "space_group": "P-3m1", "property": "optical response and colour of a metal", "method": {"name": "r²SCAN+rVV10", "program": "dft", "known_error": "In our tests on 21 metals, its reflectance near 633 nm missed the measured one by 4 percentage points in the median, but by 19 to 28 in copper, TiN and AuAl₂, and in an earlier test by 38 in VN."}, "notes": ["The spectrum is that of independent particles, without local fields or spin–orbit coupling. The free electrons' damping isn't calculated, but taken as 0.1 eV. The transitions between bands are smeared by 0.1 eV, and their lifetimes, which would smooth peaks and dips, are left out.", "A reflectance is a flat surface's at normal incidence, and the colour is that of its mirror reflection in daylight. They and ε are means over polarisations. The film is free-standing and has that mean ε, and the sunlight is AM1.5G. The sphere is far smaller than the wavelength, and a value for a range is a mean over photon energy. The dip is the lowest clear local minimum from 390 to 750 nm, and its place is only rough.", "These are the figures of the magnetic order that is given, and can change much with that order. The plasma energy and colour can be far off if the moments are false. r²SCAN+rVV10 misplaces the f levels of Eu, so the transitions from or to them are unreliable.", "The remaining notes are on the crystal's structure and ground state.", "r²SCAN can make the volume of a compound of divalent Eu 5% too small."], "caution": "Some of these results are doubtful; see the notes after them.", "structure": {"cell": {"a": 4.159, "c": 10.251}, "sites": [["Pb", "1a", 0, 0, 0], ["Eu", "2d", "1/3", "2/3", 0.3357], ["S", "1b", 0, 0, 0.5], ["S", "2d", "1/3", "2/3", 0.8254]], "relaxed_in": "r²SCAN+rVV10", "starting_structure": "a calculated one from the Open Quantum Materials Database"}, "values": {"unscreened_plasma_energy_of_free_electrons_eV": null, "polarisation_of_plasmon_and_onset": "none, as they are those of the mean ε", "lowest_plasmon_eV": null, "interband_onset_eV": null, "reflectance_percent": {"450 nm": 21, "550 nm": 21, "633 nm": 22, "650 nm": 22}, "permittivity_at_633_nm": {"ε1": 6.8, "ε2": 2.9}, "dip_in_reflectance": {"wavelength_nm": 510, "reflectance_percent": 18}, "interband_ε2": {"0.5 eV": 7.4, "0.75 eV": 5.4, "1 eV": 4.1, "1.25 eV": 4.4, "1.5 eV": 4.6, "2 eV": 3.0, "3 eV": 1.2, "5 eV": 16}, "colour_CIELAB": {"L*": 53, "a*": 4, "b*": 1, "C*": 4}, "sunlight_absorbed_by_an_opaque_piece_percent": 76, "daylight_through_a_10_nm_film_percent": 70, "width_of_hyperbolic_range_eV": 0.0, "absorption_of_a_small_sphere_in_water_um2_per_um3": {"400 to 700 nm": 4.9, "700 to 1350 nm": 4.9}, "mean_interband_ε2_from_800_to_2500_nm": 4.9}, "ground_state": {"method": "r²SCAN+rVV10", "program": "dft", "energy_above_hull_meV_per_atom": 18, "magnetic_order": "ferromagnetic", "kind_of_order_is_decided_in_this_method": false}, "notes_on_the_results": {"notes": ["In this method it is a semimetal, whose few free carriers depend on how the Fermi level is smeared. Their plasma energy comes out about 0.4 eV (0.4 across c and 0.2 along c), which is too rough to count as a value, and the plasmon gets none either.", "Up to 8 eV, the mean ε₂ of the transitions between bands has a local peak of 17 at 4.8 eV. It is already over 1 at 0.3 eV, the lowest energy that is looked at, so no onset is given.", "At 633 nm, depending on the polarisation, it reflects 21% across c and 24% along c, a contrast of 3 points.", "Between 0.5 and 5 eV, a small sphere of it in water absorbs with its most prominent peak at 2.28 eV, where its cross-section for each volume is 8.1 μm² per μm³ and ε is 5.7 + 3.9i. By 5 eV that cross-section has risen further, to 32. The sphere's plasmon needs ε₁ near −3.5 and a small ε₂.", "From 7.23 eV to 8 eV, the highest that is looked at, ε₁ is negative for one polarisation and positive for another, and that is the widest of several such stretches. But to count as hyperbolic it has to be larger in size than ε₂ in both, and no such range is 0.05 eV wide. Within that stretch it comes nearest at 7.88 eV, where ε is 0.28 + 3.8i across c and −0.46 + 3.4i along c.", "The remaining notes are on the crystal's structure and ground state.", "The magnetic order is undecided, since the lowest states are too close to rank with confidence.", "r²SCAN puts europium's filled 4f states too high, which often closes a gap, and then makes its magnetic order unreliable. In that functional the crystal's electrons nearly fill whole bands, so the real one may well be a semiconductor.", "Spin–orbit coupling takes the ground state's density of states at the Fermi level from 0.10 to 0.43 per eV per atom.", "r²SCAN+rVV10 can choose the wrong magnetic order in a metal."]}, "run_times": {"this_property": ["r²SCAN+rVV10 single point with independent-particle optics (6 atoms, 576 k-points, 108 bands, k·p interpolation between the k-points, spin-polarised): 64 s on 16 vCPUs (Intel Xeon)."]}}